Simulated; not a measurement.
{"material": "amorphous SiO₂/largely crystalline HfO₂ with an oxide layer of 50% La and 50% Ra", "family": "dipole layers between amorphous silica and largely crystalline hafnia", "design": {"dopant": "La", "codopant": "Ra", "share": 50}, "added_cations_1e14_per_cm2": {"La": 3.63, "Ra": 3.63}, "method": "Learned potentials made this structure. NEP89 quenched the two films, and PET-MAD relaxed them, and then, with every mass set to 25 u, melted the middle of the stack at 5000 K, held it at 3200 K for 4.5 ps, cooled it to 1400 K in 9 ps and then to 100 K, and relaxed it. r²SCAN at 500 eV (PAW, Γ point, dipole correction) then relaxed it for up to 12 steps, towards 0.12 eV/Å. Atoms tagged 0 stayed where the potentials put them, and those tagged 2 moved as one body. The undoped stacks' and crystalline oxides' values were calculated beforehand in the DFT code, with the same PAW files. A threshold shift is the vacuum step of a blank, which is the same stack with a layer of HfO₂, less this stack's.", "check_against_measurements": "This method missed its check: for six elements, differences between mean shifts were 0.32 V off, where 0.25 was allowed and predicting no change gives 0.44. That supports a large change's direction, and not its size. The other quantities are unchecked. No measured shift was compared for Ra.", "limits": "There is no silicon channel, gate metal or fixed charge, and the layer was put at the interface by hand. The potentials have no explicit long-range electrostatics. PET-MAD's energies favour large dipoles more than r²SCAN's do, so it probably exaggerates differences between layers. The slab's free faces can set its gap. The melt's height is fixed by an assumed volume for each oxide, which the added thickness mostly repeats.", "note": "This is one small glass. Its step scatters from glass to glass by 0.6 to 1.2 V, depending on the layer, so only the mean of many is a prediction. A state's shares are as the DFT code divides it among the atoms, and another division would give other shares.", "zero_of_the_shifts": "The blank only adds HfO₂ to HfO₂, which should shift nothing, yet its vacuum step lies 0.26 ± 0.05 V from that of the stack with no layer, for an unknown cause. So the zero of these shifts is unsure by about that much, and those from the blank were mostly more negative than the measured ones.", "threshold_shift_of_all_cells_V": {"mean": -1.103, "standard_error": 0.084, "cells": 127, "mean_from_the_stack_with_no_layer": -0.842}, "r2SCAN": {"vacuum_step_hafnia_less_silica_eV": -1.426, "slab_gap_eV": 4.032, "highest_filled_state_shares": {"Si": 0.01, "O": 0.91, "Hf": 0.02, "La": 0.05, "Ra": 0.02}, "lowest_empty_state_shares": {"Si": 0.0, "O": 0.44, "Hf": 0.54, "La": 0.01, "Ra": 0.01}, "threshold_shift_V": 0.178, "largest_force_left_eV_per_angstrom": 0.099, "dopants": {"La": {"effective_coordination_number": 5.36, "oxygen_bond_angstrom": 2.444, "share_of_its_oxygens_on_Si": 0.48, "share_of_its_oxygens_on_Hf": 0.62}, "Ra": {"effective_coordination_number": 6.14, "oxygen_bond_angstrom": 2.788, "share_of_its_oxygens_on_Si": 0.42, "share_of_its_oxygens_on_Hf": 0.69}}, "Si_O_Si_bridges": 42, "oxygens_on_one_Si": 12, "O_O_bonds": 0}, "structure_from_the_learned_potentials": {"cell_angstrom": [10.5, 10.5, 30.0], "elements": "Si O O O O O O Si O Si O O Si O Si Si O O O O O O O Si O Si Si Si O Si O O Si O Si O O O Si Si O O O O O O Si Si O O O O O O Si Si O O O O O Si Si O O O O Si O Si O Si Hf O O Hf O O Hf Hf Hf O O Hf O O Hf O O O O O O Hf Hf O O Hf O O O O O O O O Hf O O Hf O O Hf Hf O O Hf O O O O O O Hf O Hf O O O Hf O O O Hf Hf Hf Hf O O O O O Hf Hf O O O La O O La La Ra La Ra O Ra O O Ra O O", "tags": "111010101010111010011001010101100011111010010110000111001101001101000001211112221112221121212212111211121112221221221211222121111212212121212222111111111111111111", "positions_angstrom": [[5.9, 1.665, 17.143], [4.593, 5.475, 12.786], [9.037, 1.725, 10.826], [4.388, 4.452, 6.291], [0.59, 8.485, 12.057], [7.135, 4.186, 6.223], [0.803, 0.508, 11.244], [8.097, 5.47, 6.599], [4.866, 0.652, 11.61], [2.338, 1.19, 6.035], [6.572, 1.605, 9.963], [5.652, 2.505, 7.668], [5.498, 7.268, 9.86], [6.97, 6.548, 10.109], [7.557, 2.457, 10.962], [0.326, 8.301, 8.66], [5.289, 8.617, 10.751], [5.387, 7.601, 8.268], [7.51, 8.94, 7.202], [4.954, 9.065, 13.386], [9.662, 6.457, 14.899], [2.685, 3.723, 8.003], [7.8, 0.941, 7.792], [0.139, 1.962, 10.826], [9.202, 10.196, 5.646], [4.6, 9.573, 11.913], [0.176, 9.542, 5.978], [0.982, 4.672, 12.097], [9.549, 5.746, 5.898], [4.004, 2.014, 11.315], [2.403, 4.892, 11.353], [5.148, 8.707, 6.006], [6.307, 1.23, 8.44], [0.181, 9.492, 7.592], [1.477, 9.518, 11.121], [6.554, 3.009, 16.439], [9.744, 7.885, 9.919], [4.354, 6.176, 10.279], [7.341, 5.153, 9.335], [5.132, 10.328, 6.263], [8.737, 7.555, 12.63], [1.743, 5.409, 6.063], [5.978, 4.854, 8.504], [7.031, 2.403, 12.467], [0.517, 6.892, 7.87], [3.289, 1.78, 9.859], [4.04, 4.995, 11.353], [0.481, 6.482, 6.296], [0.49, 7.967, 5.51], [2.345, 2.781, 5.577], [3.814, 0.568, 5.717], [0.37, 3.178, 11.887], [1.529, 8.912, 9.612], [0.808, 2.499, 9.465], [2.765, 4.144, 6.432], [6.256, 7.944, 6.938], [7.719, 3.991, 10.39], [8.225, 8.646, 15.15], [8.501, 5.274, 8.174], [2.942, 9.411, 11.782], [6.557, 0.323, 5.6], [7.849, 10.387, 6.531], [8.362, 7.265, 14.254], [0.004, 5.891, 11.599], [1.267, 0.123, 5.405], [3.055, 2.196, 12.59], [5.297, 0.058, 7.888], [2.272, 2.344, 8.748], [1.971, 1.234, 7.618], [5.749, 4.013, 7.114], [7.004, 6.656, 6.319], [9.944, 7.427, 11.512], [10.068, 2.305, 24.159], [1.948, 9.214, 18.685], [7.39, 4.377, 20.925], [8.926, 5.88, 20.526], [4.318, 1.774, 17.685], [3.67, 4.054, 24.586], [2.227, 7.553, 23.064], [4.818, 5.802, 24.152], [0.15, 2.238, 17.132], [9.782, 9.345, 19.082], [5.731, 4.349, 18.739], [10.066, 5.804, 24.168], [6.068, 5.803, 22.567], [6.11, 0.552, 24.534], [0.495, 2.499, 20.488], [9.322, 2.555, 19.06], [8.918, 7.556, 24.595], [10.061, 0.682, 20.662], [8.921, 0.561, 24.594], [2.119, 0.577, 20.69], [8.919, 4.053, 24.59], [4.816, 9.3, 24.158], [0.716, 9.355, 20.443], [0.817, 9.298, 22.583], [8.014, 5.695, 18.775], [10.058, 4.418, 15.028], [7.244, 9.468, 18.53], [0.861, 4.056, 24.532], [7.349, 7.391, 20.933], [8.499, 3.936, 14.096], [1.894, 6.318, 18.504], [3.345, 9.301, 22.77], [10.397, 7.207, 20.36], [3.929, 7.507, 16.977], [5.909, 5.771, 20.143], [8.597, 2.306, 22.77], [0.861, 0.554, 24.533], [7.483, 7.555, 23.061], [6.838, 1.75, 18.524], [3.669, 7.552, 24.585], [10.068, 9.304, 24.17], [1.609, 5.81, 20.423], [8.596, 9.307, 22.783], [3.342, 5.803, 22.769], [8.617, 0.501, 19.122], [0.824, 2.304, 22.577], [10.374, 4.525, 20.35], [7.241, 0.342, 20.824], [0.816, 5.807, 22.581], [3.348, 2.302, 22.776], [6.11, 4.059, 24.533], [7.731, 3.707, 18.157], [3.67, 0.551, 24.589], [3.514, 7.766, 18.948], [4.062, 4.151, 15.357], [4.44, 9.747, 19.409], [5.598, 7.479, 19.075], [7.484, 0.556, 23.066], [0.052, 2.299, 15.058], [8.595, 5.806, 22.78], [6.109, 7.549, 24.529], [6.267, 9.157, 20.224], [7.481, 4.056, 23.061], [2.712, 0.596, 18.45], [4.816, 2.303, 24.165], [3.882, 5.869, 19.992], [6.07, 2.309, 22.582], [2.196, 3.886, 20.971], [0.86, 7.555, 24.542], [6.071, 9.299, 22.576], [2.232, 4.052, 23.06], [2.233, 0.552, 23.062], [1.414, 3.952, 16.475], [1.555, 2.283, 18.789], [1.204, 4.724, 13.714], [2.432, 2.557, 14.68], [1.753, 0.839, 16.748], [9.284, 0.775, 17.165], [6.248, 4.241, 14.041], [3.439, 4.66, 17.396], [4.824, 2.28, 20.434], [6.23, 8.574, 16.62], [10.437, 7.835, 17.175], [6.055, 0.339, 16.242], [3.256, 7.222, 14.03], [2.29, 7.743, 20.91], [9.244, 3.945, 16.861], [8.404, 0.829, 14.249], [6.969, 6.478, 14.548], [4.702, 3.511, 11.084]]}, "structure_after_r2SCAN": {"cell_angstrom": [10.5, 10.5, 30.0], "elements": "Si O O O O O O Si O Si O O Si O Si Si O O O O O O O Si O Si Si Si O Si O O Si O Si O O O Si Si O O O O O O Si Si O O O O O O Si Si O O O O O Si Si O O O O Si O Si O Si Hf O O Hf O O Hf Hf Hf O O Hf O O Hf O O O O O O Hf Hf O O Hf O O O O O O O O Hf O O Hf O O Hf Hf O O Hf O O O O O O Hf O Hf O O O Hf O O O Hf Hf Hf Hf O O O O O Hf Hf O O O La O O La La Ra La Ra O Ra O O Ra O O", "tags": "111010101010111010011001010101100011111010010110000111001101001101000001211112221112221121212212111211121112221221221211222121111212212121212222111111111111111111", "positions_angstrom": [[6.045, 2.085, 16.671], [4.486, 5.464, 12.592], [9.026, 1.734, 10.907], [4.388, 4.452, 6.291], [0.618, 8.433, 11.99], [7.135, 4.186, 6.223], [0.809, 0.488, 11.217], [8.097, 5.47, 6.599], [4.895, 0.629, 11.536], [2.338, 1.19, 6.035], [6.6, 1.611, 9.955], [5.652, 2.505, 7.668], [5.482, 7.266, 9.853], [6.946, 6.535, 10.123], [7.552, 2.515, 10.937], [0.326, 8.301, 8.66], [5.293, 8.57, 10.808], [5.387, 7.601, 8.268], [7.51, 8.94, 7.202], [4.99, 9.151, 13.434], [9.838, 6.874, 14.722], [2.685, 3.723, 8.003], [7.8, 0.941, 7.792], [0.14, 1.95, 10.814], [9.202, 10.196, 5.646], [4.614, 9.578, 11.928], [0.176, 9.542, 5.978], [1.002, 4.72, 11.825], [9.549, 5.746, 5.898], [4.057, 2.005, 11.216], [2.384, 4.773, 10.998], [5.148, 8.707, 6.006], [6.307, 1.23, 8.44], [0.181, 9.492, 7.592], [1.508, 9.5, 11.1], [6.688, 3.462, 16.035], [9.693, 7.986, 9.83], [4.315, 6.178, 10.126], [7.341, 5.168, 9.32], [5.132, 10.328, 6.263], [8.716, 7.538, 12.39], [1.743, 5.409, 6.063], [5.978, 4.854, 8.504], [6.944, 2.605, 12.403], [0.517, 6.892, 7.87], [3.312, 1.715, 9.789], [4.002, 4.963, 11.15], [0.481, 6.482, 6.296], [0.49, 7.967, 5.51], [2.345, 2.781, 5.577], [3.814, 0.568, 5.717], [0.388, 3.211, 11.816], [1.56, 8.879, 9.595], [0.793, 2.47, 9.438], [2.765, 4.144, 6.432], [6.256, 7.944, 6.938], [7.784, 4.003, 10.325], [8.408, 9.089, 14.62], [8.501, 5.274, 8.174], [2.96, 9.399, 11.798], [6.557, 0.323, 5.6], [7.849, 10.387, 6.531], [8.501, 7.569, 14.033], [0.009, 5.898, 11.28], [1.267, 0.123, 5.405], [3.082, 2.198, 12.457], [5.297, 0.058, 7.888], [2.272, 2.344, 8.748], [1.971, 1.234, 7.618], [5.749, 4.013, 7.114], [7.004, 6.656, 6.319], [9.956, 7.431, 11.36], [10.296, 2.717, 23.654], [2.066, 9.629, 18.254], [7.621, 4.758, 20.432], [9.078, 6.319, 19.985], [4.468, 2.181, 17.215], [3.898, 4.466, 24.081], [2.456, 7.965, 22.559], [5.047, 6.214, 23.647], [0.3, 2.651, 16.78], [9.861, 9.614, 18.627], [5.848, 4.654, 18.394], [10.295, 6.217, 23.663], [6.296, 6.215, 22.062], [6.338, 0.964, 24.029], [0.687, 2.905, 20.016], [9.489, 2.902, 18.642], [9.147, 7.968, 24.09], [10.319, 1.028, 20.126], [9.15, 0.973, 24.089], [2.376, 1.036, 20.229], [9.148, 4.465, 24.085], [5.045, 9.712, 23.653], [0.83, 9.655, 19.945], [1.046, 9.71, 22.078], [8.072, 6.077, 18.307], [10.181, 4.824, 14.738], [7.348, 9.903, 17.98], [1.09, 4.468, 24.028], [7.54, 7.801, 20.43], [8.665, 4.41, 13.698], [2.064, 6.749, 18.019], [3.574, 9.713, 22.265], [10.575, 7.627, 20.028], [4.035, 8.113, 16.47], [6.056, 6.162, 19.686], [8.826, 2.718, 22.266], [1.09, 0.967, 24.028], [7.712, 7.967, 22.556], [7.01, 2.1, 18.028], [3.898, 7.965, 24.08], [10.297, 9.716, 23.665], [1.754, 6.241, 19.926], [8.825, 9.719, 22.278], [3.57, 6.215, 22.264], [8.774, 0.83, 18.659], [1.053, 2.716, 22.072], [10.536, 4.949, 19.814], [7.44, 0.719, 20.338], [1.044, 6.22, 22.076], [3.577, 2.714, 22.271], [6.339, 4.472, 24.028], [7.861, 4.083, 17.811], [3.899, 0.963, 24.084], [3.645, 8.158, 18.421], [4.148, 4.63, 15.206], [4.576, 10.197, 18.896], [5.698, 7.856, 18.646], [7.713, 0.968, 22.561], [0.235, 2.706, 14.732], [8.824, 6.218, 22.275], [6.338, 7.961, 24.024], [6.433, 9.537, 19.619], [7.71, 4.468, 22.556], [2.913, 0.959, 18.106], [5.045, 2.715, 23.66], [4.025, 6.248, 19.495], [6.299, 2.721, 22.077], [2.371, 4.315, 20.466], [1.089, 7.967, 24.037], [6.299, 9.711, 22.071], [2.46, 4.465, 22.555], [2.462, 0.964, 22.557], [1.48, 4.343, 16.174], [1.783, 2.73, 18.346], [1.322, 5.006, 13.396], [2.622, 2.9, 14.494], [1.912, 1.189, 16.37], [9.525, 1.075, 16.729], [6.38, 4.634, 13.846], [3.496, 4.799, 17.299], [5.088, 2.514, 19.969], [6.145, 9.014, 15.695], [10.709, 9.13, 16.289], [6.19, 0.862, 15.65], [3.082, 7.132, 13.989], [2.488, 8.148, 20.424], [9.312, 4.221, 16.469], [8.567, 1.335, 14.037], [7.085, 6.887, 14.474], [4.714, 3.501, 10.896]]}, "run_times": ["melt and quench of 2 cells with the learned potential PET-MAD, 64 runs (162 atoms): 2,928 to 5,736 s each on 4 vCPUs (AMD EPYC, Intel Xeon).", "r²SCAN relaxation, 128 runs (162 atoms): 255 to 2,929 s each on 16 vCPUs (AMD EPYC, Intel Xeon).", "HSE06 single point, 4 runs (162 atoms): 498 to 577 s each on 16 vCPUs (AMD EPYC)."]}